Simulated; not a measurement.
{"formula": "Li6CaCl8", "space_group": "Fm-3m", "property": "band gap", "method": {"name": "HSE06, without phonons or spin–orbit coupling, but for the values that name the coupling", "program": "dft"}, "structure": {"cell": {"a": 10.447}, "sites": [["Li", "24d", 0, 0.25, 0.25], ["Ca", "4a", 0, 0, 0], ["Cl", "8c", 0.25, 0.25, 0.25], ["Cl", "24e", 0.2545, 0, 0]], "relaxed_in": "r²SCAN", "starting_structure": "a calculated one from the Alexandria database"}, "values": {"band_gap_eV": 7.39, "gap_type": "direct", "valence_top_at": "Γ", "conduction_bottom_at": "Γ", "least_direct_gap_eV": 7.39, "band_gap_with_spin_orbit_eV": 7.35}, "ground_state": {"method": "r²SCAN", "program": "dft", "energy_above_hull_meV_per_atom": 34, "band_gap_eV": 6.87, "magnetic_order": "none"}, "notes_on_the_results": {"notes": ["The gap with spin–orbit coupling is HSE06's, less the 0.04 eV that the coupling takes from the gap in r²SCAN on this structure."], "on_the_method": {"known_error": "In our tests on 19 halides to which it gave over 6 eV, HSE06 was 2 eV narrower than the measured gap on average."}}, "run_times": {"this_property": ["HSE06 single point with band energies (15 atoms, 16 k-points, bands at 2 k-points): 9 s on 16 vCPUs (Intel Xeon).", "r²SCAN+SOC single point with band energies (15 atoms, 3×3×3 k-mesh, with a search for the band edges over many further k-points): 5 s on 16 vCPUs (AMD EPYC).", "Together these used 3.7 vCPU-minutes.", "Of these, the runs added for a study of the band edges with spin–orbit coupling (methods run: r²SCAN+SOC) used 80 vCPU-seconds.", "A calculation may also rest on runs that weren't added for it."]}}